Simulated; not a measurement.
{"formula": "BiSc2NbO8", "space_group": "Cmmm", "property": "refractive index and optical absorption", "method": {"name": "r²SCAN by independent particles, moved to HSE06's gap, without excitons, local fields, phonons or spin–orbit coupling", "program": "dft", "known_error": "In our tests on 54 crystals with direct gaps over 1.2 eV, it missed the refractive index measured below the gap by 3% on average, while Abbe numbers were about a quarter too high, and absorption near the edge was often only half the measured."}, "notes": ["The onsets share the error of HSE06's gap. In our tests on 150 semiconductors to which it gave 1 to 4 eV, HSE06 missed the measured gap by 0.3 eV on average, and was up to about 1 eV too narrow in ionic ones."], "caution": "Some of these results are doubtful; see the notes after them.", "values": {"refractive_index_at_long_wavelengths": 2.24, "electronic_permittivity": 5.02, "refractive_index_at_589_nm": 2.37, "refractive_index_at_589_nm_by_polarisation": {"along a": 2.5, "along b": 2.15, "along c": 2.45}, "birefringence_at_long_wavelengths": 0.268, "birefringence_at_589_nm": 0.358, "abbe_number": null, "onset_of_direct_absorption_at_1_per_μm_eV": 2.51, "onset_above_band_gap_eV": 0.64, "onset_of_direct_absorption_at_10_per_μm_eV": 3.89, "direct_absorption_at_589_nm_per_μm": 0.064, "efficiency_of_an_ideal_solar_cell_0.5_μm_thick_by_direct_absorption_percent": 10.0}, "structure": {"cell": {"a": 6.667, "b": 6.891, "c": 6.461}, "sites": [["Bi", "2a", 0, 0, 0], ["Sc", "4l", 0, 0.5, 0.258], ["Nb", "2d", 0, 0, 0.5], ["O", "4g", 0.3053, 0, 0], ["O", "4h", 0.2949, 0, 0.5], ["O", "8n", 0, 0.1912, 0.2631]], "relaxed_in": "r²SCAN", "starting_structure": "a calculated one from the Alexandria database"}, "ground_state": {"method": "r²SCAN", "program": "dft", "energy_above_hull_meV_per_atom": 66, "magnetic_order": "none"}, "notes_on_the_results": {"notes": ["Every transition is moved up by 0.98 eV, which makes the least direct gap 1.86 eV, as in HSE06. That is also its band gap.", "The transition across r²SCAN's least direct gap, at Γ, is forbidden or nearly so: its Kane energy 2|p|²/m is under 0.01 eV. No transition at that point up to 3.0 eV higher has a mean Kane energy of 1 eV.", "Direct absorption that is under 1 per μm, but can still matter in a thick piece, begins at the least direct gap of 1.86 eV.", "Some polarisation reaches 1 per μm at 2.49 eV, and at 2.75 eV all of them do, a spread of 0.27 eV. By axis, it is first reached at 2.49 eV along a, 2.50 eV along b and 2.75 eV along c.", "Up to 9 eV, the mean ε₂, smoothed by 0.1 eV, has peaks of 2.9 at 4.9 eV, 7.6 at 5.9 eV and 6.2 at 7.4 eV.", "Light of 589 nm lies above the direct gap, so the index there is the real part of a complex one, which we haven't tested and which can change fast with the wavelength. The mean index rises by 0.1846 from 656 to 486 nm, for an Abbe number of 7.4, which doesn't count, since the crystal absorbs at or near those wavelengths.", "Sunlight (AM1.5G) offers 17.9 mA/cm² above the band gap of 1.86 eV, of which a film 500 nm thick on a mirror, with no reflection at its front, absorbs 7.0. With only the radiative loss of a perfect absorber with that gap, a film's efficiency would be 10.0%. That is as uncertain as the absorption near the edge.", "The shift exceeds the gap that it corrects, so the strength of the absorption near the edge is uncertain. If p, d or f levels of Bi form a band edge, spin–orbit coupling mixes them, which can brighten a weak or forbidden transition, though not one that parity forbids, and can shrink the spread between polarisations.", "The remaining notes are on the crystal's structure and ground state.", "At its size, the gap in r²SCAN is typically 20 to 40% too narrow, by our tests, and can be under half the real one."]}, "run_times": {"this_property": ["HSE06 single point with band energies (12 atoms, 108 k-points, bands at 4 k-points): 19 s on 16 vCPUs (AMD EPYC).", "r²SCAN single point with independent-particle optics (12 atoms, 216 k-points, 98 bands, k·p interpolation between the k-points): 73 s on 4 vCPUs (AMD EPYC).", "r²SCAN single point with independent-particle optics (12 atoms, 216 k-points, 1 k-point for the optics, 31 empty bands): 18 s on 4 vCPUs (AMD EPYC).", "Together these used 11 vCPU-minutes."]}}